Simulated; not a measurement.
{"series": "The ions of TaCl₄₋ₙ(OH)ₙ, in the gas", "what_changes": "the number of Cl ligands that OH replaces, n", "about": "These values are gathered from the members' own records, and the series may have further members that aren't given here. A pair of members is compared in the methods that have both. The methods disagree on it if two put it in opposite orders, each by more than any stated margin, and it's otherwise too close to tell if one is within that margin. Signs are counted likewise. A percentage is null where the mean size is within the margin. Agreement between methods doesn't show that they're right.", "quantities": [{"quantity": "the vertical ionisation energy, in eV", "methods_and_checks": ["Single points in PySCF, in a triple-zeta basis with diffuse functions (quadruple zeta for CCSD(T)), on ωB97X-D3(BJ) structures, with a shared spin–orbit shift and, unless the value is vertical, zero-point energy. A member may never have been made. The check that follows covers only the members that are marked as within it. On 24 measured vertical ionisation energies of transition metals' compounds (d⁰ and d¹⁰ halides and oxides, metallocenes and two carbonyls), ωB97M-V is off by a mean of 0.22 eV (2.3%), which passes the limit of 5% that was set beforehand, as do its trends."], "members": [{"member": "TaCl4", "ωB97M-V": 7.76, "PBE0-D3(BJ)": 7.63, "r²SCAN-D4": 7.49, "B2GP-PLYP-D3(BJ)": 7.47, "CCSD(T)": 7.55}, {"member": "TaCl3(OH)", "ωB97M-V": 7.58, "PBE0-D3(BJ)": 7.47, "r²SCAN-D4": 7.35, "B2GP-PLYP-D3(BJ)": 7.33, "CCSD(T)": 7.4}, {"member": "Ta(OH)4", "ωB97M-V": 6.92, "PBE0-D3(BJ)": 6.88, "r²SCAN-D4": 6.8, "B2GP-PLYP-D3(BJ)": 6.76, "CCSD(T)": 6.81}], "agreement": {"margin": 0.05, "all methods": {"on_each_member's_sign": {"agree": 3, "disagree": 0}, "on_each_pair's_order": {"agree": 3, "disagree": 0}}, "PBE0-D3(BJ) against ωB97M-V": {"on_each_member's_sign": {"agree": 3, "disagree": 0}, "on_each_pair's_order": {"agree": 3, "disagree": 0}, "mean_difference": -0.0933, "mean_absolute_difference_as_percent_of_the_mean_size": 1.3, "mean_absolute_difference_in_changes_between_members_as_percent_of_their_mean_size": 10.7}, "r²SCAN-D4 against ωB97M-V": {"on_each_member's_sign": {"agree": 3, "disagree": 0}, "on_each_pair's_order": {"agree": 3, "disagree": 0}, "mean_difference": -0.207, "mean_absolute_difference_as_percent_of_the_mean_size": 2.8, "mean_absolute_difference_in_changes_between_members_as_percent_of_their_mean_size": 17.9}, "B2GP-PLYP-D3(BJ) against ωB97M-V": {"on_each_member's_sign": {"agree": 3, "disagree": 0}, "on_each_pair's_order": {"agree": 3, "disagree": 0}, "mean_difference": -0.233, "mean_absolute_difference_as_percent_of_the_mean_size": 3.1, "mean_absolute_difference_in_changes_between_members_as_percent_of_their_mean_size": 15.5}, "CCSD(T) against ωB97M-V": {"on_each_member's_sign": {"agree": 3, "disagree": 0}, "on_each_pair's_order": {"agree": 3, "disagree": 0}, "mean_difference": -0.167, "mean_absolute_difference_as_percent_of_the_mean_size": 2.2, "mean_absolute_difference_in_changes_between_members_as_percent_of_their_mean_size": 11.9}}}, {"quantity": "the adiabatic ionisation energy, in eV", "methods_and_checks": ["Single points in PySCF, in a triple-zeta basis with diffuse functions (quadruple zeta for CCSD(T)), on ωB97X-D3(BJ) structures, with a shared spin–orbit shift and, unless the value is vertical, zero-point energy. A member may never have been made. Each ion has the lowest form that any start reached. Other isomers weren't searched for, and may lie lower. The check that follows covers only the members that are marked as within it. On 23 measured adiabatic ionisation energies of transition metals' compounds (small oxides, carbonyls, Cp compounds and three monofluorides), ωB97M-V is off by a mean of 0.22 eV (2.9%), which passes the limit of 5% that was set beforehand, as do its trends."], "members": [{"member": "TaCl4", "ωB97M-V": 7.26, "PBE0-D3(BJ)": 7.13, "r²SCAN-D4": 7.02, "B2GP-PLYP-D3(BJ)": 7.02, "CCSD(T)": 7.13}, {"member": "TaCl3(OH)", "ωB97M-V": 6.79, "PBE0-D3(BJ)": 6.69, "r²SCAN-D4": 6.61, "B2GP-PLYP-D3(BJ)": 6.59, "CCSD(T)": 6.69}, {"member": "Ta(OH)4", "ωB97M-V": 5.19, "PBE0-D3(BJ)": 5.18, "r²SCAN-D4": 5.2, "B2GP-PLYP-D3(BJ)": 5.09, "CCSD(T)": 5.19}], "agreement": {"margin": 0.05, "all methods": {"on_each_member's_sign": {"agree": 3, "disagree": 0}, "on_each_pair's_order": {"agree": 3, "disagree": 0}}, "PBE0-D3(BJ) against ωB97M-V": {"on_each_member's_sign": {"agree": 3, "disagree": 0}, "on_each_pair's_order": {"agree": 3, "disagree": 0}, "mean_difference": -0.08, "mean_absolute_difference_as_percent_of_the_mean_size": 1.2, "mean_absolute_difference_in_changes_between_members_as_percent_of_their_mean_size": 5.8}, "r²SCAN-D4 against ωB97M-V": {"on_each_member's_sign": {"agree": 3, "disagree": 0}, "on_each_pair's_order": {"agree": 3, "disagree": 0}, "mean_difference": -0.137, "mean_absolute_difference_as_percent_of_the_mean_size": 2.2, "mean_absolute_difference_in_changes_between_members_as_percent_of_their_mean_size": 12.1}, "B2GP-PLYP-D3(BJ) against ωB97M-V": {"on_each_member's_sign": {"agree": 3, "disagree": 0}, "on_each_pair's_order": {"agree": 3, "disagree": 0}, "mean_difference": -0.18, "mean_absolute_difference_as_percent_of_the_mean_size": 2.8, "mean_absolute_difference_in_changes_between_members_as_percent_of_their_mean_size": 6.8}, "CCSD(T) against ωB97M-V": {"on_each_member's_sign": {"agree": 3, "disagree": 0}, "on_each_pair's_order": {"agree": 3, "disagree": 0}, "mean_difference": -0.0767, "mean_absolute_difference_as_percent_of_the_mean_size": 1.2, "mean_absolute_difference_in_changes_between_members_as_percent_of_their_mean_size": 6.3}}}, {"quantity": "the adiabatic electron affinity, in eV", "methods_and_checks": ["Single points in PySCF, in a triple-zeta basis with diffuse functions (quadruple zeta for CCSD(T)), on ωB97X-D3(BJ) structures, with a shared spin–orbit shift and, unless the value is vertical, zero-point energy. A member may never have been made. Each ion has the lowest form that any start reached. Other isomers weren't searched for, and may lie lower. The check that follows covers only the members that are marked as within it. On 36 measured adiabatic electron affinities of transition metals' compounds (mostly oxides and carbonyls, with only two halides), ωB97M-V is off by a mean of 0.20 eV (9.8%), which passes the limit of 12% that was set beforehand, as do its trends."], "members": [{"member": "TaCl4", "note": "The singlet of TaCl4⁻ lies too close to its triplet to be sure of its spin.", "ωB97M-V": 1.92, "PBE0-D3(BJ)": 1.79, "r²SCAN-D4": 1.7, "B2GP-PLYP-D3(BJ)": 1.74, "CCSD(T)": 1.82}, {"member": "TaCl3(OH)", "note": "In ωB97M-V, TaCl3(OH)⁻ is a mixture of spins (⟨S²⟩ is 0.24, against 0.00 for a pure singlet), and no energy is corrected for that.", "ωB97M-V": 1.66, "PBE0-D3(BJ)": 1.44, "r²SCAN-D4": 1.46, "B2GP-PLYP-D3(BJ)": 1.53, "CCSD(T)": 1.73}, {"member": "Ta(OH)4", "ωB97M-V": 0.76, "PBE0-D3(BJ)": 0.55, "r²SCAN-D4": 0.51, "B2GP-PLYP-D3(BJ)": 0.75, "CCSD(T)": 0.93}], "agreement": {"margin": 0.05, "all methods": {"on_each_member's_sign": {"agree": 3, "disagree": 0}, "on_each_pair's_order": {"agree": 3, "disagree": 0}}, "PBE0-D3(BJ) against ωB97M-V": {"on_each_member's_sign": {"agree": 3, "disagree": 0}, "on_each_pair's_order": {"agree": 3, "disagree": 0}, "mean_difference": -0.187, "mean_absolute_difference_as_percent_of_the_mean_size": 12.9, "mean_absolute_difference_in_changes_between_members_as_percent_of_their_mean_size": 7.8}, "r²SCAN-D4 against ωB97M-V": {"on_each_member's_sign": {"agree": 3, "disagree": 0}, "on_each_pair's_order": {"agree": 3, "disagree": 0}, "mean_difference": -0.223, "mean_absolute_difference_as_percent_of_the_mean_size": 15.4, "mean_absolute_difference_in_changes_between_members_as_percent_of_their_mean_size": 4.3}, "B2GP-PLYP-D3(BJ) against ωB97M-V": {"on_each_member's_sign": {"agree": 3, "disagree": 0}, "on_each_pair's_order": {"agree": 3, "disagree": 0}, "mean_difference": -0.107, "mean_absolute_difference_as_percent_of_the_mean_size": 7.4, "mean_absolute_difference_in_changes_between_members_as_percent_of_their_mean_size": 14.7}, "CCSD(T) against ωB97M-V": {"on_each_member's_sign": {"agree": 3, "disagree": 0}, "on_each_pair's_order": {"agree": 3, "disagree": 0}, "mean_difference": 0.0467, "mean_absolute_difference_as_percent_of_the_mean_size": 7.8, "mean_absolute_difference_in_changes_between_members_as_percent_of_their_mean_size": 23.3}}}, {"quantity": "the peak of the total cross section for ionisation by electrons, in Å²", "methods_and_checks": ["The binary-encounter-Bethe (BEB) model, on PySCF's Hartree–Fock orbitals with its threshold moved to DFT's ionisation energy, or on G₀W₀'s levels from ωB97X-D3(BJ). Both have core potentials beyond Ne. On 1 measured peak cross section of a transition metal's compound, BEB on Hartree–Fock's levels is off by 0.30 Å² (2.0%), but that is too few to judge."], "members": [{"member": "TaCl4", "BEB on Hartree–Fock's levels": 15.6, "BEB on G₀W₀'s levels": 18.0}, {"member": "TaCl3(OH)", "BEB on Hartree–Fock's levels": 14.7, "BEB on G₀W₀'s levels": 17.0}, {"member": "Ta(OH)4", "BEB on Hartree–Fock's levels": 11.4, "BEB on G₀W₀'s levels": 13.6}], "agreement": {"BEB on G₀W₀'s levels against BEB on Hartree–Fock's levels": {"on_each_member's_sign": {"agree": 3, "disagree": 0}, "on_each_pair's_order": {"agree": 3, "disagree": 0}, "mean_difference": 2.3, "mean_absolute_difference_as_percent_of_the_mean_size": 16.5, "mean_absolute_difference_in_changes_between_members_as_percent_of_their_mean_size": 4.8}}}, {"quantity": "the mean static electronic polarisability, in Å³", "methods_and_checks": ["ωB97M-V without its VV10 term, in PySCF, with all electrons in x2c-TZVPPall and diffuse functions. The polarisability is the electronic part alone, from the dipole in small static fields. The check that follows covers only the members that are marked as within it. On 16 measured polarisabilities (of hydrides, halides, three metallocenes and OsO4), ωB97M-V is off by a mean of 0.31 Å³ (3.6%), which passes the limit of 6% that was set beforehand, as do its trends."], "members": [{"member": "TaCl4", "ωB97M-V": 14.7}, {"member": "TaCl3(OH)", "ωB97M-V": 13.3}, {"member": "Ta(OH)4", "ωB97M-V": 9.31}]}]}